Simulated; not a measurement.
{"formula": "NiB", "space_group": "Cmcm", "property": "relaxed structure and ground state", "method": {"name": "r²SCANh", "program": "dft", "in_general": "The crystal is relaxed with density functional theory in a plane-wave PAW code, using r²SCANh, a hybrid of r²SCAN with a tenth of exact exchange, with spin. DFT starts from a learned potential's guess (PET-MAD or PET-OMat) where that lies near the starting structure, and from the starting structure too where the guess goes far. A few collinear magnetic orders are tried wherever a moment survives, and the relaxation keeps the starting symmetry unless such an order lowers it. All this is at 0 K, for perfectly ordered crystals, without zero-point energy, spin–orbit coupling, a Hubbard U or long-range dispersion forces. Here r²SCAN relaxes each crystal first and searches its magnetic orders. r²SCANh then relaxes it again on a coarser k-mesh, and its energy is corrected to the usual mesh by the change that r²SCAN shows between the two. That leaves an error of about 2 meV per atom in an insulator, and up to 20 in a metal. Where both functionals give a crystal no moments and a gap of over 0.15 eV, and r²SCAN shows that the coarser mesh displaces its structure, that is corrected in the same way.", "caveats": ["Elemental Ni's magnetic order and energy are in doubt, since its d orbitals have several states. In our tests in HSE06, a ferromagnet of lower symmetry lay 0.05 eV per atom below the cubic one that was compared."]}, "notes": ["r²SCANh began from r²SCAN's result, and ran on a coarser k-mesh. Its energy is corrected to the usual mesh by the change that r²SCAN shows between the two, which in a metal leaves it uncertain by 5 to 20 meV per atom.", "Elemental Ni's magnetic order and energy are in doubt, since its d orbitals have several states. In our tests in HSE06, a ferromagnet of lower symmetry lay 0.05 eV per atom below the cubic one that was compared."], "values": {"volume_Å3_per_atom": 7.81, "density_g_per_cm3": 7.38, "formation_energy_eV_per_atom": -0.249, "band_gap_eV": 0.0, "magnetic_order": "none"}, "structure": {"cell": {"a": 2.909, "b": 7.288, "c": 2.949}, "sites": [["Ni", "4c", 0, 0.1466, 0.25], ["B", "4c", 0, 0.4314, 0.25]], "relaxed_in": "r²SCANh", "starting_structure": "a measured one from the Crystallography Open Database", "before_relaxation": {"space_group": "Cmcm", "cell": {"a": 2.925, "b": 7.396, "c": 2.966}, "sites": [["Ni", "4c", 0, 0.146, 0.25], ["B", "4c", 0, 0.44, 0.25]]}}, "measured": ["Measured at an unlisted temperature: a = 2.925 Å, b = 7.396 Å and c = 2.966 Å (Wyckoff, Crystal Structures, volume 1, 1963; COD 9008947). The relaxed volume is 2.6% smaller. In the measured cell, the relaxed fractional coordinates put every atom within 0.07 Å of its measured place."], "notes_on_the_results": {"notes": ["Relaxed NiB: space group Cmcm, 4 atoms in the primitive cell, 7.81 Å³ per atom, 7.38 g/cm³", "Neighbours: Ni has 7 B (1 at 2.08, 2 at 2.14 and 4 at 2.15 Å) and 6 Ni (4 at 2.56 and 2 at 2.60 Å). B has 2 B at 1.78 Å (112° apart) and 7 Ni (1 at 2.08, 2 at 2.14 and 4 at 2.15 Å).", "Formation energy: −0.249 eV per atom, from ferromagnetic fcc Ni (space group Fm-3m) and α-rhombohedral B (space group R-3m).", "Magnetism: no moments. No lower state with moments came from a search in r²SCAN, or from a start with high spins in r²SCANh.", "r²SCAN had relaxed the crystal to 7.90 Å³ per atom.", "Band gap (r²SCANh): none, so it is a metal."]}, "run_times": {"this_calculation": ["r²SCAN single point, 6 runs (4 atoms): from 4 s (960 k-points, light settings) to 14 s (6,600 k-points) on 4 vCPUs, summing to 56 s.", "r²SCAN relaxation, 2 runs (4 atoms): 8 s (1,200 k-points, 6 steps) and 82 s (6,600 k-points, 9 steps) on 4 vCPUs.", "r²SCANh single point, 3 runs (4 atoms, 972 k-points): from 32 s to 1.9 min (spin-polarised) on 16 vCPUs (AMD EPYC), summing to 3.5 min.", "r²SCANh relaxation (4 atoms, 972 k-points, 5 steps): 2.2 min on 16 vCPUs (AMD EPYC).", "Together these used 1.7 vCPU-hours."]}}